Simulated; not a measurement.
{"formula": "NaB15", "space_group": "Imma", "property": "relaxed structure and ground state", "method": {"name": "vdW-DF3-opt2", "program": "VASP 6.6.1", "in_general": "The crystal is relaxed with density functional theory in VASP, a plane-wave PAW code, using vdW-DF3-opt2, a nonlocal van der Waals functional, with spin. DFT starts from a learned potential's guess (PET-MAD or PET-OMat) where that lies near the starting structure, and from the starting structure too where the guess goes far. A few collinear magnetic orders are tried wherever a moment survives, and the relaxation keeps the starting symmetry unless such an order lowers it. All this is at 0 K, for perfectly ordered crystals, without zero-point energy, spin–orbit coupling or a Hubbard U. VASP gives the energies, forces and stresses, and our own optimiser moves the atoms and the cell, with the stress corrected for the finite cutoff."}, "structure": {"cell": {"a": 5.826, "b": 10.26, "c": 8.406}, "sites": [["Na", "4e", 0, 0.25, 0.1617], ["B", "4e", 0, 0.25, 0.7536], ["B", "8h", 0, 0.1017, 0.6525], ["B", "8h", 0, 0.1457, 0.895], ["B", "8h", 0, 0.165, 0.453], ["B", "16j", 0.1609, 0.0479, 0.3344], ["B", "16j", 0.2479, 0.0814, 0.5363]], "relaxed_in": "vdW-DF3-opt2", "starting_structure": "a calculated one from the Materials Project", "before_relaxation": {"space_group": "Imma", "cell": {"a": 5.837, "b": 10.263, "c": 8.427}, "sites": [["Na", "4e", 0, 0.25, 0.1617], ["B", "4e", 0, 0.25, 0.7557], ["B", "8h", 0, 0.1026, 0.6514], ["B", "8h", 0, 0.1452, 0.8965], ["B", "8h", 0, 0.1648, 0.4522], ["B", "16j", 0.1605, 0.0471, 0.3343], ["B", "16j", 0.2473, 0.0815, 0.5357]]}}, "values": {"volume_Å3_per_atom": 7.85, "density_g_per_cm3": 2.45, "formation_energy_eV_per_atom": -0.058, "band_gap_eV": 0.0, "magnetic_order": "none"}, "notes_on_the_results": {"notes": ["Relaxed NaB₁₅: space group Imma, 32 atoms in the primitive cell, 7.85 Å³ per atom, 2.45 g/cm³", "Neighbours: Na has 16 B at 2.48 to 2.86 Å [4 more B at 3.19 Å]. B1 has 4 B (2 at 1.60 and 2 at 1.74 Å). B2 has 7 B (6 at 1.74 to 1.80 and 1 at 2.09 Å). B3 has 5 B (3 at 1.60 to 1.71 and 2 at 2.09 to 2.14 Å) and 1 Na at 2.48 Å. B4 has 6 B (1 at 1.74, 1 at 1.80 and 4 at 1.82 Å) and 1 Na at 2.60 Å. B5 has 6 B at 1.76 to 1.87 Å and 2 Na at 2.70 and 2.86 Å. B6 has 6 B at 1.71 to 1.82 Å and 1 Na at 2.81 Å. The shortest Na–Na distance is 3.27 Å.", "Formation energy: −0.058 eV per atom, from bcc Na (space group Im-3m) and α-rhombohedral B (space group R-3m).", "Magnetism: no moments survive from a start with parallel spins.", "Band gap (vdW-DF3-opt2): none, as the valence and conduction bands overlap, by at least 0.09 eV. The density of states at the Fermi level, averaged over about 0.1 eV, is under 0.02 per eV per atom."]}, "run_times": {"this_calculation": ["The learned potential PET-MAD, first guess at the structure, which DFT may not use (32 atoms): 14 s on 4 vCPUs (Intel Xeon).", "VASP, vdW-DF3-opt2 single point, 3 runs (32 atoms): from 45 s (24 k-points, spin-polarised, light settings) to 75 s (75 k-points) on 32 vCPUs (Intel Xeon), summing to 3.1 min.", "The learned potential PET-OMat, finite-difference Hessian to precondition DFT's relaxation (32 atoms): 12 s on 4 vCPUs (AMD EPYC).", "VASP, vdW-DF3-opt2 relaxation (32 atoms, 45 k-points, 4 steps): 2.0 min on 32 vCPUs (AMD EPYC).", "VASP, vdW-DF3-opt2 single point with band energies (32 atoms, 192 k-points, bands at 400 k-points): 4.7 min on 32 vCPUs (AMD EPYC).", "Together these used 5.3 vCPU-hours."]}}